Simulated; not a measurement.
{"formula": "LaHfTaO6", "space_group": "P-31c", "property": "Seebeck coefficient against doping and temperature", "of": {"carriers": "holes"}, "method": {"name": "Boltzmann equation at a constant relaxation time, on r²SCAN's bands with spin–orbit coupling", "program": "The DFT code and BoltzTraP2 26.3.1", "known_error": "In our only tests with gaps over 1 eV in r²SCAN, on three oxides and TiCoSb, whose gaps reach 2.2 eV, it fell short of all 14 measured coefficients, typically by a third. Our checks add no k-points between the lines that a note describes, so a value can occasionally be off by several times what they show, above all where many bands cross near an edge, as in a supercell."}, "notes": ["Each mass is that of one parabolic band with as many holes and the same conductivity or Seebeck coefficient.", "The values without an axis are for grains of all orientations side by side.", "While one sign of carrier conducts, the coefficient depends on how the relaxation time changes with energy, and not on its length. The second set of values has scattering in proportion to the density of states, which in doped crystals missed measurements by more, nearly always falling short, and sometimes had the wrong sign.", "Doping only moves the Fermi level in the static crystal's bands, which is crude at 10²¹ per cm³. Phonon drag and polarons are left out, and whether the crystal can be so doped or so heated isn't calculated.", "The remaining notes are on the crystal's structure and ground state.", "In a wide-gap oxide of Ti, V, Nb, Ta, Mo or W, the gap in r²SCAN is typically 0 to 15% below the measured edge of absorption, by our tests."], "caution": "Some of these results are doubtful; see the notes after them.", "values": {"net_doping_per_cm3": [1e+18, 1e+19, 1e+20, 1e+21], "seebeck_coefficient_microvolt_per_K": {"300 K": [700, 502, 305, 122], "600 K": [778, 579, 382, 189], "900 K": [827, 629, 431, 236]}, "seebeck_coefficient_with_scattering_by_density_of_states_microvolt_per_K": {"300 K": [646, 448, 253, 80], "600 K": [727, 528, 330, 138], "900 K": [776, 577, 379, 183]}, "seebeck_coefficient_by_axis_microvolt_per_K": {"a": {"300 K": [700, 502, 306, 123], "600 K": [781, 583, 385, 193], "900 K": [832, 633, 435, 241]}, "c": {"300 K": [699, 501, 305, 121], "600 K": [773, 575, 377, 183], "900 K": [821, 622, 424, 229]}}, "conductivity_over_relaxation_time_1e18_per_ohm_m_s": {"300 K": [0.012, 0.12, 1.2, 11], "600 K": [0.0086, 0.085, 0.85, 7.6], "900 K": [0.006, 0.06, 0.6, 5.5]}, "conductivity_over_relaxation_time_by_axis_1e18_per_ohm_m_s": {"a": {"300 K": [0.01, 0.1, 1.0, 9.2], "600 K": [0.0074, 0.073, 0.73, 6.6], "900 K": [0.0053, 0.053, 0.52, 4.9]}, "c": {"300 K": [0.016, 0.16, 1.6, 14], "600 K": [0.011, 0.11, 1.1, 9.6], "900 K": [0.0075, 0.075, 0.75, 6.8]}}, "fermi_level_below_the_valence_band_top_eV": {"300 K": [-0.15, -0.09, -0.02, 0.06], "600 K": [-0.36, -0.24, -0.12, 0.01], "900 K": [-0.6, -0.42, -0.24, -0.05]}, "conductivity_mass_in_electron_masses": {"300 K": [2.3, 2.3, 2.3, 2.6], "600 K": [3.3, 3.3, 3.3, 3.7], "900 K": [4.7, 4.7, 4.7, 5.1]}, "seebeck_mass_in_electron_masses": {"300 K": [4.9, 4.9, 4.9, 4.6], "600 K": [4.5, 4.5, 4.5, 4.3], "900 K": [4.4, 4.4, 4.4, 4.3]}, "highest_power_factor_over_relaxation_time_1e10_W_per_m_K2_s": {"300 K": 18, "600 K": 27, "900 K": 31}, "doping_at_that_power_factor_per_cm3": {"300 K": 6e+20, "600 K": 1e+21, "900 K": 1e+21}, "seebeck_coefficient_at_that_power_factor_microvolt_per_K": {"300 K": 165, "600 K": 189, "900 K": 236}, "gap_of_these_bands_eV": 4.81}, "structure": {"cell": {"a": 5.393, "c": 10.236}, "sites": [["La", "2b", 0, 0, 0], ["Hf", "2c", "1/3", "2/3", 0.25], ["Ta", "2d", "2/3", "1/3", 0.25], ["O", "12i", 0.0122, 0.3745, 0.6424]], "relaxed_in": "r²SCAN", "starting_structure": "a calculated one from the Alexandria database"}, "ground_state": {"method": "r²SCAN", "program": "dft", "energy_above_hull_meV_per_atom": 49, "magnetic_order": "none"}, "notes_on_the_results": {"notes": ["The bands have a gap of 4.81 eV, against a gap of 4.87 eV without spin–orbit coupling. r²SCAN puts empty f bands too low and filled ones too high, so these results would be unreliable if the narrow f bands of La lay near a band edge, which this calculation doesn't tell.", "Within 0.3 eV of their top, the valence bands have maxima at M (3 valleys), at Γ (one valley, 0.05 eV lower), at a point near k = (0.67, −0.33, 0.28) (2 valleys, 0.10 eV lower), at M (3 valleys, 0.16 eV lower) and further off at other points. Here k is in the reciprocal axes of the conventional cell. Valleys with a barrier of under 15 meV between them count as one. Where two bands cross, the interpolation can make the crossing look like a valley.", "The sums count the calculated bands' states within 1.2 eV of the band edges, with BoltzTraP2's limit on the Fermi function's argument (fd._FD_XMAX) set to 60. For the second set, our script finds the mean squared velocity at each energy in bins of 0.005 meV, on up to eight randomly shifted k-meshes.", "BoltzTraP2 interpolated the bands from 223 k-points that symmetry leaves distinct, and misses further points near the edges by about 1 meV. The crystal's lattice planes lie up to 10.2 Å apart, so each k-point near a band edge was put on a line of 16 across the zone, at right angles to those planes. As a check, the sums were repeated with lines of half as many, and with a Fourier series that is smoother from one line to the next, each time with other random shifts. That changes the given tables of Seebeck coefficients and conductivities by 3% or less, with a coefficient's size taken as at least 86 μV/K and at most 500.", "The highest power factor is sought among the dopings of 10¹⁷ to 10²¹ per cm³ that give the coefficient the carriers' own sign, and leave the Fermi level within 0.5 eV of the gap. At 600 and 900 K it is still rising at one of those limits."]}, "run_times": {"this_property": ["r²SCAN+SOC single point with band energies, 2 runs (18 atoms, 48 k-points): 18 s (bands at 28 k-points) and 34 s (bands at 91 k-points) on 16 vCPUs (AMD EPYC).", "r²SCAN+SOC single point with band energies (18 atoms, 48 k-points, bands at 146 k-points): 2.4 min on 16 vCPUs (Intel Xeon).", "BoltzTraP2, band interpolation and Boltzmann transport, 3 runs (18 atoms, 32 bands): from 67 s (223 irreducible k-points) to 98 s (115 irreducible k-points) on 4 vCPUs (AMD EPYC), summing to 4.0 min.", "BoltzTraP2, band interpolation and search for valleys (18 atoms, 32 bands, 83 irreducible k-points): 3 s on 4 vCPUs (AMD EPYC).", "Together these used 69 vCPU-minutes."]}}